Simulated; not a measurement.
{"formula": "Sr2Pd5P2", "space_group": "P4/mmm", "property": "relaxed structure and formation energy", "method": {"name": "r²SCAN", "program": "dft", "known_error": "On compounds other than oxides and halides in our tests, it missed measured formation enthalpies by 0.06 eV per atom and volumes by 1.6% on average. Its competing phases and elements may have used any of our builds. Put on one zero, their energies agreed within 0.13 meV per atom in nine of ten, but about one magnetic run in fifty ended in another state."}, "notes": ["DFT took every step of the relaxation. No distortion of lower symmetry was looked for, except any that an order of spins or orbitals brings, so the crystal may be unstable against one.", "The hull is built from a list of measured and predicted phases of these elements, in the same method. Most of those were relaxed by a learned potential and then loosely by DFT, which in a few left the potential's cell as it was.", "In our tests the cohesive energies of 22 transition metals missed by 0.4 eV per atom on average, and a compound carries its elements' errors in proportion.", "The states at the Fermi level are averaged over about 0.1 eV.", "A label such as Sr1 counts that element's sites, in the structure's order.", "The formation energy is relative to fcc Sr (ferromagnetic in r²SCAN, unlike the real metal; the moments lower that metal by about 8 meV per Sr atom), fcc Pd (ferromagnetic in r²SCAN, unlike the real metal; the moments lower that metal by about 10 meV per Pd atom) and black P (measured enthalpies usually start from red P or else from white P, which lies higher).", "Our list of phases has no other structure of this formula, so none was compared."], "caution": "Some of these results are doubtful; see the notes after them.", "values": {"formation_energy_eV_per_atom": -0.762, "energy_above_hull_meV_per_atom": 140, "cohesive_energy_eV_per_atom": 4.19, "band_gap_eV": 0.0, "states_at_fermi_level_per_eV_per_atom": 0.36, "unenhanced_sommerfeld_coefficient_mJ_per_K2_per_mol_of_atoms": 0.84, "density_g_per_cm3": 7.91, "volume_Å3_per_atom": 17.94, "magnetic_order": "none", "dimensions_of_bonding": 3, "is_polar": false, "nearest_neighbours_Å": {"P–P": 2.28, "Pd–P": 2.43, "Sr–Pd": 3.02}, "neighbours": {"Sr1": "12 Pd at 3.02 Å [cuboctahedron]", "Sr2": "8 Pd at 3.14 Å and 8 P at 3.22 Å", "Pd1": "4 Sr at 3.02 Å, 8 Pd at 3.02 Å and 2 P at 3.29 Å", "Pd2": "2 P at 2.43 Å (123° apart), 6 Pd at 3.02 Å and 4 Sr (2 at 3.02 and 2 at 3.14 Å)", "P": "1 P at 2.28 Å, 5 Pd (4 at 2.43 and 1 at 3.29 Å) and 4 Sr at 3.22 Å"}, "lowest_mixture_of_other_formulas": [{"formula": "SrPd3P", "space_group": "I4_1md", "share_of_atoms": 0.833, "formation_energy_eV_per_atom": -0.86, "structure_is_from": "OQMD"}, {"formula": "SrPdP", "space_group": "P6_3/mmc", "share_of_atoms": 0.167, "formation_energy_eV_per_atom": -1.117, "structure_is_by_analogy": true}], "energy_above_that_mixture_meV_per_atom": 140, "lower_form_from_a_second_start": {"space_group": "P4/mmm", "cell": {"a": 4.491, "c": 8.753}, "sites": [["Sr", "1a", 0, 0, 0], ["Sr", "1b", 0, 0, 0.5], ["Pd", "1c", 0.5, 0.5, 0], ["Pd", "4i", 0, 0.5, 0.2277], ["P", "2h", 0.5, 0.5, 0.3005]]}}, "structure": {"cell": {"a": 4.265, "c": 8.873}, "sites": [["Sr", "1a", 0, 0, 0], ["Sr", "1b", 0, 0, 0.5], ["Pd", "1c", 0.5, 0.5, 0], ["Pd", "4i", 0, 0.5, 0.2405], ["P", "2h", 0.5, 0.5, 0.3713]], "relaxed_in": "r²SCAN", "before_relaxation": {"source": "a guess, made by putting other elements into a known structure and scaling its cell", "space_group": "P4/mmm", "cell": {"a": 4.314, "c": 9.035}, "sites": [["Sr", "1a", 0, 0, 0], ["Sr", "1b", 0, 0, 0.5], ["Pd", "1c", 0.5, 0.5, 0], ["Pd", "4i", 0, 0.5, 0.2394], ["P", "2h", 0.5, 0.5, 0.374]]}}, "notes_on_the_results": {"notes": ["Through its 8 P, Sr2 shares faces with 4 Sr, and edges with 4 Sr. That count leaves out Pd.", "Started from a learned potential's guess instead, DFT relaxes the crystal into another form, with space group P4/mmm and 19.62 Å³ per atom, which is 7 meV per atom lower, and which the energy above the hull doesn't count.", "Neighbours in that form: Sr1 has 12 Pd (8 at 3.00 and 4 at 3.18 Å) [cuboctahedron]. Sr2 has 8 Pd at 3.27 Å and 8 P at 3.62 Å. Pd1 has 2 P at 2.63 Å (180° apart), 8 Pd at 3.00 Å and 4 Sr at 3.18 Å. Pd2 has 2 P at 2.33 Å (148° apart), 4 Sr (2 at 3.00 and 2 at 3.27 Å) and 6 Pd (2 at 3.00 and 4 at 3.18 Å). P has 5 Pd (4 at 2.33 and 1 at 2.63 Å) and 4 Sr at 3.62 Å.", "The other values and the later notes are of the crystal, and not of that form.", "No lower state came from starting with parallel spins."]}, "run_times": {"relaxation_and_ground_state": ["The learned potential PET-MAD, first guess at the structure, which DFT may not use (9 atoms): 13 s on 4 vCPUs (AMD EPYC).", "r²SCAN single point, 10 runs (9 atoms): from 9 s (192 k-points, light settings) to 18 s (512 k-points) on 4 vCPUs (AMD EPYC), summing to 2.2 min.", "r²SCAN relaxation, 3 runs (9 atoms): from 12 s (100 k-points, 4 steps) to 22 s (216 k-points, 5 steps) on 4 vCPUs (AMD EPYC), summing to 56 s.", "r²SCAN relaxation (9 atoms, 512 k-points, 4 steps): 9 s on 16 vCPUs (AMD EPYC).", "r²SCAN single point with band energies (9 atoms, 294 k-points, bands at 144 k-points): 12 s on 16 vCPUs (AMD EPYC).", "Together these used 19 vCPU-minutes."]}}